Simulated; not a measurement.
{"formula": "Sr3P4O13", "space_group": "P-1", "property": "Seebeck coefficient against doping and temperature", "of": {"carriers": "electrons"}, "method": {"name": "Boltzmann equation at a constant relaxation time, on r²SCAN's bands with spin–orbit coupling", "program": "The DFT code and BoltzTraP2 26.3.1", "known_error": "In our only tests with gaps over 1 eV in r²SCAN, on three oxides and TiCoSb, whose gaps reach 2.2 eV, it fell short of all 14 measured coefficients, typically by a third. Our checks add no k-points between the lines that a note describes, so a value can occasionally be off by several times what they show, above all where many bands cross near an edge, as in a supercell."}, "notes": ["Each mass is that of one parabolic band with as many electrons and the same conductivity or Seebeck coefficient.", "The values without an axis are for grains of all orientations side by side. In so low a symmetry the axes are the conductivity's principal ones, which are found anew at each doping and temperature.", "While one sign of carrier conducts, the coefficient depends on how the relaxation time changes with energy, and not on its length. The second set of values has scattering in proportion to the density of states, which in doped crystals missed measurements by more, nearly always falling short, and sometimes had the wrong sign.", "The highest power factor is sought among the dopings of 10¹⁷ to 10²¹ per cm³ that give the coefficient the carriers' own sign, and leave the Fermi level within 0.5 eV of the gap.", "Doping only moves the Fermi level in the static crystal's bands, which is crude at 10²¹ per cm³. Phonon drag and polarons are left out, and whether the crystal can be so doped or so heated isn't calculated.", "The remaining notes are on the crystal's structure and ground state.", "The gap in r²SCAN is typically 20 to 30% too narrow, by our tests."], "caution": "Some of these results are doubtful; see the notes after them.", "values": {"net_doping_per_cm3": [1e+18, 1e+19, 1e+20, 1e+21], "seebeck_coefficient_microvolt_per_K": {"300 K": [-402, -212, -68, null], "600 K": [-492, -297, -123, null], "900 K": [-546, -349, -165, null]}, "seebeck_coefficient_with_scattering_by_density_of_states_microvolt_per_K": {"300 K": [-358, -171, -44, null], "600 K": [-445, -251, -87, null], "900 K": [-496, -300, -122, null]}, "seebeck_coefficient_by_axis_microvolt_per_K": {"best conducting": {"300 K": [-402, -212, -68, null], "600 K": [-493, -297, -124, null], "900 K": [-546, -350, -166, null]}, "second": {"300 K": [-402, -211, -68, null], "600 K": [-492, -297, -123, null], "900 K": [-545, -348, -164, null]}, "third": {"300 K": [-402, -211, -68, null], "600 K": [-492, -296, -123, null], "900 K": [-545, -348, -164, null]}}, "conductivity_over_relaxation_time_1e18_per_ohm_m_s": {"300 K": [0.056, 0.56, 5.4, null], "600 K": [0.055, 0.55, 5.3, null], "900 K": [0.054, 0.53, 5.2, null]}, "conductivity_over_relaxation_time_by_axis_1e18_per_ohm_m_s": {"best conducting": {"300 K": [0.058, 0.58, 5.6, null], "600 K": [0.057, 0.57, 5.5, null], "900 K": [0.056, 0.56, 5.4, null]}, "second": {"300 K": [0.058, 0.58, 5.6, null], "600 K": [0.057, 0.56, 5.5, null], "900 K": [0.055, 0.55, 5.3, null]}, "third": {"300 K": [0.053, 0.53, 5.1, null], "600 K": [0.051, 0.51, 5.0, null], "900 K": [0.05, 0.5, 4.9, null]}}, "fermi_level_above_the_conduction_band_bottom_eV": {"300 K": [-0.06, 0.01, 0.15, null], "600 K": [-0.17, -0.04, 0.14, null], "900 K": [-0.3, -0.12, 0.11, null]}, "conductivity_mass_in_electron_masses": {"300 K": [0.5, 0.5, 0.52, null], "600 K": [0.51, 0.51, 0.53, null], "900 K": [0.53, 0.53, 0.54, null]}, "seebeck_mass_in_electron_masses": {"300 K": [0.49, 0.49, 0.5, null], "600 K": [0.5, 0.5, 0.5, null], "900 K": [0.5, 0.5, 0.5, null]}, "highest_power_factor_over_relaxation_time_1e10_W_per_m_K2_s": {"300 K": 2.9, "600 K": 8.1, "900 K": 14}, "doping_at_that_power_factor_per_cm3": {"300 K": 3e+19, "600 K": 8e+19, "900 K": 1e+20}, "seebeck_coefficient_at_that_power_factor_microvolt_per_K": {"300 K": -129, "600 K": -135, "900 K": -138}, "gap_of_these_bands_eV": 6.14}, "structure": {"cell": {"a": 7.285, "b": 7.732, "c": 10.184, "alpha": 102.32, "beta": 103.46, "gamma": 94.49}, "sites": [["Sr", "2i", 0.2074, 0.2173, 0.1374], ["Sr", "2i", 0.2528, 0.0223, 0.7591], ["Sr", "2i", 0.2852, 0.7703, 0.376], ["P", "2i", 0.1365, 0.4612, 0.86], ["P", "2i", 0.1698, 0.1914, 0.4884], ["P", "2i", 0.3249, 0.8111, 0.0241], ["P", "2i", 0.361, 0.538, 0.6545], ["O", "2i", 0.0273, 0.1799, 0.5737], ["O", "2i", 0.0442, 0.4864, 0.2141], ["O", "2i", 0.095, 0.129, 0.3325], ["O", "2i", 0.1248, 0.2821, 0.8936], ["O", "2i", 0.1635, 0.9003, 0.9521], ["O", "2i", 0.2349, 0.6027, 1.002], ["O", "2i", 0.2395, 0.4049, 0.5157], ["O", "2i", 0.2935, 0.4669, 0.7743], ["O", "2i", 0.3163, 0.7202, 0.6418], ["O", "2i", 0.3464, 0.1065, 0.5433], ["O", "2i", 0.3772, 0.8851, 0.181], ["O", "2i", 0.4332, 0.4865, 0.3181], ["O", "2i", 0.4948, 0.808, 0.9633]], "relaxed_in": "r²SCAN", "starting_structure": "a measured one from the Crystallography Open Database"}, "ground_state": {"method": "r²SCAN", "program": "dft", "energy_above_hull_meV_per_atom": 0, "magnetic_order": "none"}, "notes_on_the_results": {"notes": ["The bands have a gap of 6.14 eV, against a gap of 6.14 eV without spin–orbit coupling.", "Within 0.3 eV of their bottom, the conduction bands have minima at Γ (one valley).", "The sums count the calculated bands' states within 1.2 eV of the band edges, with BoltzTraP2's limit on the Fermi function's argument (fd._FD_XMAX) set to 60. For the second set, our script finds the mean squared velocity at each energy in bins of 0.005 meV, on up to eight randomly shifted k-meshes.", "BoltzTraP2 interpolated the bands from 484 k-points that symmetry leaves distinct, and misses further points near the edges by about 1 meV. The crystal's lattice planes lie up to 9.6 Å apart, so each k-point near a band edge was put on a line of 12 across the zone, at right angles to those planes. As a check, the sums were repeated with lines of half as many, and with a Fourier series that is smoother from one line to the next, each time with other random shifts. That changes the given tables of Seebeck coefficients and conductivities by 5% or less, with a coefficient's size taken as at least 86 μV/K and at most 500.", "A null Seebeck coefficient at one doping is where the Fermi level would lie over 0.5 eV beyond the gap, which wasn't calculated."]}, "run_times": {"this_property": ["r²SCAN+SOC single point with band energies, 3 runs (40 atoms, 24 k-points): from 36 s (bands at 7 k-points) to 2.9 min (bands at 107 k-points) on 16 vCPUs (AMD EPYC), summing to 5.2 min.", "r²SCAN+SOC single point with band energies, 3 runs (40 atoms, 24 k-points): from 5.9 min to 7.8 min (both of those: bands at 121 k-points) on 16 vCPUs (Intel Xeon), summing to 20 min.", "BoltzTraP2, band interpolation and Boltzmann transport, 3 runs (40 atoms, 20 bands): from 27 s to 32 s (both of those: 484 irreducible k-points) on 4 vCPUs (AMD EPYC), summing to 87 s.", "BoltzTraP2, band interpolation and search for valleys (40 atoms, 20 bands, 128 irreducible k-points): 4 s on 4 vCPUs (AMD EPYC).", "Together these used 6.7 vCPU-hours."]}}